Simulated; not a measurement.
{"formula": "CsMnRhAs2", "space_group": "I-4m2", "property": "band gap", "method": {"name": "HSE06, without phonons or spin–orbit coupling", "program": "dft", "known_error": "In our tests HSE06 closed several narrow gaps, of up to 0.3 eV, and an optical one of 0.75 eV. A zero can also be false where the real crystal has a lower symmetry."}, "notes": ["The run keeps the crystal's symmetry, so it could miss a gap that needs orbitals or charges to order.", "The remaining notes are on the crystal's structure and ground state.", "r²SCAN can give a metal moments that are too large, or that the real one lacks, and can choose the wrong order."], "caution": "The crystal's structure or ground state is in some doubt; see the notes after the results.", "values": {"band_gap_eV": 0.0}, "structure": {"cell": {"a": 3.969, "c": 15.337}, "sites": [["Cs", "2a", 0, 0, 0], ["Mn", "2c", 0, 0.5, 0.25], ["Rh", "2d", 0, 0.5, 0.75], ["As", "4e", 0, 0, 0.3435]], "relaxed_in": "r²SCAN", "starting_structure": "a calculated one from the Open Quantum Materials Database"}, "ground_state": {"method": "r²SCAN", "program": "dft", "energy_above_hull_meV_per_atom": 84, "band_gap_eV": 0.0, "magnetic_order": "ferromagnetic", "kind_of_order_is_decided_in_this_method": false}, "notes_on_the_results": {"notes": ["Neither spin has a gap at the Fermi level in HSE06.", "The remaining notes are on the crystal's structure and ground state.", "The magnetic order is undecided, since the lowest states are too close to rank with confidence."]}, "run_times": {"this_property": ["HSE06 single point with band energies (5 atoms, 147 k-points, bands at 7 k-points, spin-polarised): 82 s on 16 vCPUs (Intel Xeon).", "HSE06 single point (5 atoms, 147 k-points, spin-polarised): 20 s on 16 vCPUs (Intel Xeon).", "Together these used 27 vCPU-minutes."]}}